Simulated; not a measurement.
{"step": "Ir(MeCp)(chd)* → Ir(chd)* + (MeCp)*", "covered_by": "NH*, 9 in the cell, or 5.6 a nm²", "abbreviations": {"MeCp": "methylcyclopentadienyl, C6H7", "chd": "1,3-cyclohexadiene, C6H8"}, "face": "Ir(111)", "about": "Part of a network of reactions for the thermal atomic layer deposition of Ir on itself. The slab was cut from the crystal at rev-vdW-DF2's lattice (a = 3.859 Å), and is 11.1 Å thick, with its lowest 67% of atoms held. In rev-vdW-DF2's tests of this slab with Cl, CO and an adatom, a finer k-mesh than the energies' moved an energy of adsorption by up to 0.02 eV (1.0%), a wider cell (where the site was the same) by 0.05 eV (2.3%), and more held layers by 0.06 eV (2.9%), where the percentages are of those energies' mean size.", "method": "Plane-wave PAW DFT in our DFT code. rev-vdW-DF2 made the structures and vibrations, from starts that learned potentials proposed, and r²SCAN+rVV10, optB88-vdW and RPBE are single points on those structures. optB88-vdW is close kin to rev-vdW-DF2, so their agreement shows little. RPBE has no dispersion, so it binds large fragments too weakly, to the slab and to each other. A star marks what is adsorbed. Energies are electronic, with no zero-point energy unless they say so. PET-MAD ran with D3 dispersion. The slab is Ir150, with its lowest 100 atoms held, in a cell of 1.61 nm² by 32.5 Å, with a dipole correction. Its k-mesh is 2×2 shifted for structures and 3×3 shifted for energies, which are extrapolated from a Gaussian smearing of 0.2 eV. Each energy had a search for lower electronic states. rev-vdW-DF2's also tested for a magnet, and the other methods have spin only where it found one. In a bond or a structure the slab's atoms are marked (s) and the layer's (l), and z is from the slab's highest atom under the layer alone. Atoms count as bonded within 1.22 times the sum of their covalent radii plus 0.1 Å, and hollows of different stacking aren't told apart. Wavenumbers are with the slab held still, so by the reduced mass the stretch of a bond to one of its atoms is too low, by up to about half where that atom is much the lighter. The layer is held still too, so the stretch of a heavy atom's bond to one of its light atoms can be several times too low. The layer's copies are spectators, and whatever the equation names is added to them. Every structure has that same count, which stay whole on the slab but are arranged anew, and its energy is taken against the layer alone, as its own search arranged it, which needn't be the lowest way. What is added can squeeze the spectators into the rest of a small cell, which can cost more than on a wide face at this coverage. Only a metal atom that is added, bare or in a complex, may bond to spectators, and not if one of its ligands is their like. Any other bond to one counts as another species, and so as another step. Whether such a layer would form, or last at a process's temperature, isn't tested here. Each reactant and product is at its lowest found, in a cell of its own with the whole layer. But Ir(MeCp)(chd)* was sought by landing the free molecule, so a lower form may lie behind a barrier. A path may pass through such a form, and the values still count from the given one.", "the_layer_alone_in_rev-vdW-DF2": {"copies_by_their_bonds": {"N to 3 Ir": 9}}, "search": "The learned potential PET-MAD began 64 scans, tried tops in 64 further arrangements of the spectators, and refined the lowest. DFT tried 1 of its lowest paths, and a lower one may exist. Moves between sites, of the spectators too, are taken to be faster than the step.", "known_errors": ["Against 15 barriers of small molecules on Ru, Rh, Ir and NiAl, derived from measurements (three are those of functionals that match molecular beams, one of them RPBE), the mean absolute error was 0.41 eV (46% of the mean size) in rev-vdW-DF2, 0.50 (55%) in r²SCAN+rVV10, 0.35 (39%) in optB88-vdW and 0.16 (18%) in RPBE. On average rev-vdW-DF2 put the 7 from the gas 0.56 eV (77%) too low, the 5 splittings on the surface 0.29 eV (31%) too low and the 3 recombinations 0.28 eV (22%) too high. In rev-vdW-DF2, 29 differences between them of over 0.2 eV (0.87 on average) were 58% off, and 86% had the right sign. So rev-vdW-DF2 missed our pass mark (0.2 eV and 25%, with differences under 50% off and 85% right in sign). RPBE met it. Trends between faces are barely tested. No measured case had a halogen, a precursor or a large ligand, or was on Mo or a silicide.", "In all 26 whole reactions that were checked against tabulated enthalpies (of metal halides, carbonyls and RuO₄), all four methods put the way from the gaseous precursor to the film too far uphill, by a mean 1.6 to 1.9 eV a molecule (47% to 57% of the mean size). Their spread doesn't show this error, and how it's shared among the steps is unknown.", "That check is of clean faces. Among spectators only two values were checked, water's binding among O on Ru and CO's barrier to burning among O on Rh (with 0.44 of a layer, against the measured 0.5), and the mean absolute error was 0.18 eV (20% of the mean size) in rev-vdW-DF2, 0.33 (37%) in r²SCAN+rVV10, 0.18 (21%) in optB88-vdW and 0.27 (30%) in RPBE. These are too few for a pass.", "A lower arrangement may exist. A fragment that is no step's reactant has seldom had such a start.", "Of 161 random states and tops on covered faces, a search twice as long from another seed found one lower by over 0.1 eV for 29 (18%), by 1.12 eV at most, and only a higher one for 25. It found one for 1 of the 2 that had none.", "In 14 random cases with no spin in the narrower cells, VASP's r²SCAN+rVV10 gave the saddles' heights over their two ends within 0.008 eV of this program's on average (1.0% of their mean size), and 0.04 eV at worst."], "outcome": "The top is a saddle that was converged on DFT's forces, with a negative curvature along its mode. DFT relaxations from its two sides gave the structures before and after it. Those could stop at 0.05 eV/Å, so either may be a shelf and no true minimum. It's the highest point of a path of several stages, not all of which DFT followed. The reactants are still whole on both sides of this saddle, so it only changes how they're bound. A further search went on from there towards the products, and its top lies 1.25 eV lower in rev-vdW-DF2.", "top_above_the_reactants_eV": {"covered": {"rev-vdW-DF2": 1.93, "r²SCAN+rVV10": 1.99, "optB88-vdW": 1.84, "RPBE": 2.22, "range": "0.38 eV, 19% of their mean size (0.15 eV without RPBE)"}}, "top_above_the_free_molecule_eV": {"covered": {"rev-vdW-DF2": 0.94, "r²SCAN+rVV10": 0.78, "optB88-vdW": 0.63, "RPBE": 2.56, "range": "1.93 eV, 157% of their mean size (0.31 eV without RPBE)", "signs": "agree"}}, "rates": {"about": "By transition-state theory, at kT/h over the highest in free energy of the top and the two sides, with no tunnelling, diffusion or count of equivalent paths. Where two fragments meet, a constant is per site, and is to be multiplied by both coverages. The adsorbate's atoms vibrate harmonically on a rigid slab, with imaginary modes and those under 50 cm⁻¹ raised to that, which understates the entropy of what is loosely bound. They leave out the layer's own vibrations and the entropy of its arrangements. The products apart have no energy here, so no rise to them is counted.", "°C": [200, 300, 400], "forward": {"rev-vdW-DF2_zero_point_change_to_the_top_eV": -0.09, "rev-vdW-DF2_prefactor_over_the_top_at_300_°C_per_s": "2.5e+13", "log10_rate_constant_per_s": {"rev-vdW-DF2": [-6.3, -2.8, -0.3], "r²SCAN+rVV10": [-6.9, -3.3, -0.8], "optB88-vdW": [-5.3, -2.0, 0.4], "RPBE": [-9.4, -5.3, -2.5], "range": [4.1, 3.3, 2.9], "range_without_RPBE": [1.6, 1.3, 1.2]}}, "from_the_gas": {"about": "Of an ideal gas that is trapped at every collision, and then either leaves or takes this step, on 15 sites a nm². It assumes a free way to where the path begins, which may be a ready hole in the layer, so the real chance may be orders of magnitude lower.", "collisions_per_site_and_s_at_10_Pa": [4300.0, 3900.0, 3600.0], "log10_chance_per_collision_if_the_way_in_is_free": {"rev-vdW-DF2": [-14.4, -12.5, -11.2], "r²SCAN+rVV10": [-12.6, -11.0, -9.9], "optB88-vdW": [-11.1, -9.8, -8.9], "RPBE": [-31.6, -26.7, -23.3], "range": [20.5, 16.9, 14.4], "range_without_RPBE": [3.3, 2.7, 2.3]}}}, "in_rev-vdW-DF2": {"apart": {"Ir(MeCp)(chd)*": "it lies clear of the slab"}, "along_the_path": {"before": {"eV_against_the_top_on_the_structures_mesh": -1.91, "parting_Ir1–C13_Å": 2.21, "bonded": "it lies clear of the slab"}, "top": {"eV_against_the_top_on_the_structures_mesh": 0.0, "parting_Ir1–C13_Å": 2.22, "bonded": "no bond to the slab"}, "after": {"eV_against_the_top_on_the_structures_mesh": -1.65, "parting_Ir1–C13_Å": 2.31, "bonded": "Ir to 3 Ir"}}, "at_the_top": {"bonds_to_the_slab_Å": "none, and the nearest contact is 2.48 Å", "own_bonds_Å": {"C2–C6": 1.5, "C6–C7": 1.43, "C7–C9": 1.39, "Ir1–C11": 2.28, "C9–C11": 1.44, "Ir1–C13": 2.22, "C6–C13": 1.43, "C11–C13": 1.45, "Ir1–C15": 2.08, "Ir1–C17": 2.06, "C15–C17": 1.45, "Ir1–C19": 2.15, "C17–C19": 1.45, "C19–C21": 1.51, "C21–C24": 1.53, "Ir1–C27": 2.2, "C15–C27": 1.43, "C24–C27": 1.51}, "bader_charge_e": -0.09, "bader_charges_e": {"Ir1": 0.39, "C2": 0.03, "C6": -0.04, "C7": -0.06, "C9": -0.05, "C11": -0.17, "C13": -0.2, "C15": -0.08, "C17": -0.08, "C19": -0.07, "C21": 0.04, "C24": 0.04, "C27": -0.07}, "work_function_eV": {"the_layer_alone": 3.59, "with_it": 3.71}, "wavenumbers_cm-1": "56i 27 31 44 46 71 72 79 89 104 111 129 153 230 269 319 337 347 391 477 508 559 585 593 615 619 716 763 770 805 812 815 840 853 864 865 884 906 915 951 982 989 997 1000 1006 1020 1042 1049 1083 1113 1155 1201 1208 1227 1241 1287 1304 1307 1336 1355 1369 1382 1394 1407 1422 1435 1435 1452 1455 2830 2873 2889 2910 2917 2957 3004 3007 3023 3042 3049 3054 3062 3098 3117", "to_the_nearest_spectators_Å": ["H28–H(l) 2.38", "Ir1–H(l) 2.44", "C13–H(l) 2.48"], "structure_Å": "Ir1 0.00 0.00 3.44; C2 -3.67 0.31 4.64; H3 -3.58 -0.72 4.26; H4 -4.51 0.79 4.10; H5 -3.96 0.24 5.70; C6 -2.41 1.10 4.49; C7 -1.74 1.81 5.54; H8 -2.03 1.77 6.59; C9 -0.64 2.47 5.01; H10 0.07 3.08 5.57; C11 -0.56 2.21 3.59; H12 -0.02 2.82 2.87; C13 -1.72 1.39 3.27; H14 -2.12 1.26 2.26; C15 0.24 -1.51 4.85; H16 -0.61 -1.77 5.49; C17 1.07 -0.36 5.16; H18 0.90 0.26 6.04; C19 2.04 -0.07 4.12; H20 2.54 0.90 4.21; C21 2.87 -1.17 3.51; H22 3.33 -0.81 2.58; H23 3.69 -1.44 4.19; C24 1.98 -2.38 3.20; H25 2.01 -2.61 2.12; H26 2.34 -3.30 3.70; C27 0.54 -2.13 3.60; H28 -0.18 -2.85 3.20; H(l) -2.31 -2.72 2.15; H(l) 1.66 1.21 2.12; H(l) -2.39 3.50 2.14"}}, "notes": ["Ir(MeCp)(chd)* is bound differently on the clean face (C to 1 Ir), so the two faces' values are of unlike states.", "The clean face's top is no saddle.", "In RPBE the reactant lies above the free molecule at this structure, so barriers and rates from that state mean little there."], "run_times": ["a search for a fragment's layers with the learned potential PET-MAD (200 atoms): 5,851 s on 16 vCPUs (AMD EPYC).", "anneals by molecular dynamics, and relaxations with a learned potential, and not DFT (168 atoms): 184 s on one shared H100.", "relaxations with a learned potential, and not DFT (168 atoms): 2 s on one shared H100.", "rev-vdW-DF2 relaxation of a slab in our DFT code, 4 runs (168 atoms): 226 to 295 s each on 16 vCPUs (AMD EPYC).", "a run of our DFT code that needed more memory, 3 runs (168 to 196 atoms): 299 to 412 s each on 16 vCPUs (AMD EPYC, Intel Xeon).", "rev-vdW-DF2 single point on a slab in our DFT code, with a search for lower electronic states, 3 runs (168 to 196 atoms): 821 to 1,170 s each on 32 vCPUs (AMD EPYC).", "a search for a fragment's poses with the learned potential PET-MAD (178 atoms): 1,003 s on 16 vCPUs (AMD EPYC).", "a search for a step's saddles with the learned potential PET-MAD, 3 runs (178 to 196 atoms): 3,886 to 9,536 s each on 16 vCPUs (AMD EPYC).", "a search for a fragment's poses among spectators with the learned potential PET-MAD (196 atoms): 885 s on 16 vCPUs (Intel Xeon).", "rev-vdW-DF2 search for a saddle and its ends in our DFT code, with the learned potential PET-MAD choosing the steps, 2 runs (196 atoms): 3,961 to 37,274 s each on 16 vCPUs (AMD EPYC, Intel Xeon).", "r²SCAN+rVV10 single point on a slab in our DFT code, with a search for lower electronic states, 2 runs (168 to 196 atoms): 772 to 865 s each on 16 vCPUs (AMD EPYC).", "optB88-vdW single point on a slab in our DFT code, with a search for lower electronic states, 2 runs (168 to 196 atoms): 313 to 981 s each on 16 vCPUs (AMD EPYC, Intel Xeon).", "RPBE single point on a slab in our DFT code, with a search for lower electronic states, 2 runs (168 to 196 atoms): 285 to 386 s each on 16 vCPUs (AMD EPYC, Intel Xeon).", "rev-vdW-DF2 single point on a slab in our DFT code, with a search for lower electronic states (168 atoms): 105 s on 16 vCPUs (AMD EPYC).", "rev-vdW-DF2 force constants of an adsorbate by finite differences in our DFT code, 5 runs (196 atoms): 1,684 to 7,636 s each on 16 vCPUs (AMD EPYC, Intel Xeon)."]}